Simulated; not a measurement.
{"step": "SiH2I2* → SiHI2* + H*", "covered_by": "I*, 7 in the cell, or 6.1 a nm²", "face": "NiSi₂(111)", "about": "Part of a network of reactions for the thermal atomic layer deposition of NiSi2 on itself. The slab was cut from the crystal at rev-vdW-DF2's lattice (a = 5.437 Å), and is 10.9 Å thick, with its lowest 50% of atoms held and Si outermost. In rev-vdW-DF2 it had the lowest surface energy of 18 endings of 9 low-index faces that aren't polar, each in its smallest cell, at chemical potentials midway between those of the film's equilibria with its two neighbouring solids. In rev-vdW-DF2's tests of this slab with Cl, CO and an adatom, a finer k-mesh than the energies' moved an energy of adsorption by up to 0.02 eV (2.5%), a wider cell (where the site was the same) by 0.009 eV (1.1%), and more held layers by 0.01 eV (1.2%), where the percentages are of those energies' mean size.", "method": "Plane-wave PAW DFT in our DFT code. rev-vdW-DF2 made the structures and vibrations, from starts that learned potentials proposed, and r²SCAN+rVV10, optB88-vdW and RPBE are single points on those structures. optB88-vdW is close kin to rev-vdW-DF2, so their agreement shows little. RPBE has no dispersion, so it binds large fragments too weakly, to the slab and to each other. A star marks what is adsorbed. Energies are electronic, with no zero-point energy unless they say so. PET-MAD ran with D3 dispersion. The slab is Ni36Si72, with its lowest 54 atoms held, in a cell of 1.15 nm² by 30 Å, with a dipole correction. Its k-mesh is 2×2 shifted for structures and 3×3 shifted for energies, which are extrapolated from a Gaussian smearing of 0.2 eV. Each energy had a search for lower electronic states. rev-vdW-DF2's also tested for a magnet, and the other methods have spin only where it found one. In a bond or a structure the slab's atoms are marked (s) and the layer's (l), and z is from the slab's highest atom under the layer alone. Atoms count as bonded within 1.22 times the sum of their covalent radii plus 0.1 Å, and hollows of different stacking aren't told apart. Wavenumbers are with the slab held still, so by the reduced mass the stretch of a bond to one of its atoms is too low, by up to about half where that atom is much the lighter. The layer is held still too, so the stretch of a heavy atom's bond to one of its light atoms can be several times too low. The layer's copies are spectators, and whatever the equation names is added to them. Every structure has that same count, which stay whole on the slab but are arranged anew, and its energy is taken against the layer alone, as its own search arranged it, which needn't be the lowest way. What is added can squeeze the spectators into the rest of a small cell, which can cost more than on a wide face at this coverage. Only a metal atom that is added, bare or in a complex, may bond to spectators, and not if one of its ligands is their like. Any other bond to one counts as another species, and so as another step. Whether such a layer would form, or last at a process's temperature, isn't tested here. Each reactant and product is at its lowest found, in a cell of its own with the whole layer. But SiH2I2* was sought by landing the free molecule, so a lower form may lie behind a barrier. A path may pass through such a form, and the values still count from the given one.", "the_layer_alone_in_rev-vdW-DF2": {"copies_by_their_bonds": {"I to 1 Si": 7}}, "search": "The learned potential PET-MAD began 18 scans and 40 guesses with the bonds half made, tried tops in 96 further arrangements of the spectators, and refined the lowest.", "known_errors": ["Against 15 barriers of small molecules on Ru, Rh, Ir and NiAl, derived from measurements (three are those of functionals that match molecular beams, one of them RPBE), the mean absolute error was 0.41 eV (46% of the mean size) in rev-vdW-DF2, 0.50 (55%) in r²SCAN+rVV10, 0.35 (39%) in optB88-vdW and 0.16 (18%) in RPBE. On average rev-vdW-DF2 put the 7 from the gas 0.56 eV (77%) too low, the 5 splittings on the surface 0.29 eV (31%) too low and the 3 recombinations 0.28 eV (22%) too high. In rev-vdW-DF2, 29 differences between them of over 0.2 eV (0.87 on average) were 58% off, and 86% had the right sign. So rev-vdW-DF2 missed our pass mark (0.2 eV and 25%, with differences under 50% off and 85% right in sign). RPBE met it. Trends between faces are barely tested. No measured case had a halogen, a precursor or a large ligand, or was on Mo or a silicide.", "That check is of clean faces. Among spectators only two values were checked, water's binding among O on Ru and CO's barrier to burning among O on Rh (with 0.44 of a layer, against the measured 0.5), and the mean absolute error was 0.18 eV (20% of the mean size) in rev-vdW-DF2, 0.33 (37%) in r²SCAN+rVV10, 0.18 (21%) in optB88-vdW and 0.27 (30%) in RPBE. These are too few for a pass.", "A lower arrangement may exist. A fragment that is no step's reactant has seldom had such a start.", "Of 161 random states and tops on covered faces, a search twice as long from another seed found one lower by over 0.1 eV for 29 (18%), by 1.12 eV at most, and only a higher one for 25. It found one for 1 of the 2 that had none.", "In 14 random cases with no spin in the narrower cells, VASP's r²SCAN+rVV10 gave the saddles' heights over their two ends within 0.008 eV of this program's on average (1.0% of their mean size), and 0.04 eV at worst."], "outcome": "Its barrier is unknown, which doesn't show that the step is slow. At the top that was found, a spectator had reacted or been pushed off, or an atom of the slab had left its site. That may mean that the layer leaves it no room or reacts with it, or only that the search failed.", "reaction_energy_eV": {"covered": {"rev-vdW-DF2": 0.07, "r²SCAN+rVV10": -0.09, "optB88-vdW": 0.2, "RPBE": 0.83, "range": "0.92 eV, 309% of their mean size (0.29 eV without RPBE)", "signs": "differ"}, "clean": {"rev-vdW-DF2": -0.88, "r²SCAN+rVV10": -1.07, "optB88-vdW": -0.87, "RPBE": -0.78}}, "run_times": ["a search for a fragment's layers with the learned potential PET-MAD (119 atoms): 1,634 s on 16 vCPUs (AMD EPYC).", "anneals by molecular dynamics, and relaxations with a learned potential, and not DFT (115 atoms): 102 s on one shared H100.", "relaxations with a learned potential, and not DFT (115 atoms): 1 s on one shared H100.", "rev-vdW-DF2 relaxation of a slab in our DFT code, 4 runs (115 atoms): 81 to 157 s each on 16 vCPUs (AMD EPYC).", "rev-vdW-DF2 single point on a slab in our DFT code, with a search for lower electronic states, 4 runs (115 to 120 atoms): 59 to 807 s each on 16 vCPUs (AMD EPYC, Intel Xeon).", "a search for a fragment's poses with the learned potential PET-MAD (113 atoms): 579 s on 16 vCPUs (AMD EPYC).", "a search for a step's saddles with the learned potential PET-MAD, 2 runs (113 to 120 atoms): 2,642 to 2,813 s each on 16 vCPUs (Intel Xeon).", "a search for a fragment's poses among spectators with the learned potential PET-MAD (120 atoms): 482 s on 16 vCPUs (Intel Xeon).", "rev-vdW-DF2 search for a saddle and its ends in our DFT code, with the learned potential PET-MAD choosing the steps (120 atoms): 3,570 s on 16 vCPUs (AMD EPYC).", "r²SCAN+rVV10 single point on a slab in our DFT code, with a search for lower electronic states, 2 runs (115 to 120 atoms): 188 to 193 s each on 16 vCPUs (AMD EPYC).", "optB88-vdW single point on a slab in our DFT code, with a search for lower electronic states, 2 runs (115 to 120 atoms): 109 to 265 s each on 16 vCPUs (Intel Xeon).", "RPBE single point on a slab in our DFT code, with a search for lower electronic states, 2 runs (115 to 120 atoms): 38 to 95 s each on 16 vCPUs (AMD EPYC, Intel Xeon).", "rev-vdW-DF2 force constants of an adsorbate by finite differences in our DFT code (120 atoms): 1,716 s on 16 vCPUs (Intel Xeon)."]}